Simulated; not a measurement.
{"formula": "Zr4O", "space_group": "Pm-3m", "property": "relaxed structure and formation energy", "method": {"name": "r²SCAN", "program": "dft", "known_error": "On compounds other than oxides and halides in our tests, it missed measured formation enthalpies by 0.06 eV per atom and volumes by 1.6% on average. Its competing phases and elements may have used one too. Put on one zero, their energies agreed within 0.13 meV per atom in nine of ten, but about one magnetic run in fifty ended in another state."}, "notes": ["A learned potential took the relaxation's first steps, and DFT finished it. No distortion of lower symmetry was looked for, except any that an order of spins or orbitals brings, so the crystal may be unstable against one.", "The hull is built from a list of measured and predicted phases of these elements, in the same method. Most of those were relaxed by a learned potential and then loosely by DFT, which in a few left the potential's cell as it was.", "In our tests the cohesive energies of 22 transition metals missed by 0.4 eV per atom on average, and a compound carries its elements' errors in proportion.", "The states at the Fermi level are averaged over about 0.1 eV.", "A label such as Zr1 counts that element's sites, in the structure's order.", "The formation energy is relative to ω-Zr (lower in r²SCAN than its usual form) and O₂ molecules."], "structure": {"cell": {"a": 4.548}, "sites": [["Zr", "1a", 0, 0, 0], ["Zr", "3c", 0, 0.5, 0.5], ["O", "1b", 0.5, 0.5, 0.5]], "relaxed_in": "r²SCAN", "before_relaxation": {"source": "a calculated one from the Alexandria database", "space_group": "Pm-3m", "cell": {"a": 4.567}, "sites": [["Zr", "1a", 0, 0, 0], ["Zr", "3c", 0, 0.5, 0.5], ["O", "1b", 0.5, 0.5, 0.5]]}}, "values": {"formation_energy_eV_per_atom": -1.185, "energy_above_hull_meV_per_atom": 35, "cohesive_energy_eV_per_atom": 6.3, "band_gap_eV": 0.0, "states_at_fermi_level_per_eV_per_atom": 0.66, "unenhanced_sommerfeld_coefficient_mJ_per_K2_per_mol_of_atoms": 1.56, "density_g_per_cm3": 6.72, "volume_Å3_per_atom": 18.82, "magnetic_order": "none", "dimensions_of_bonding": 3, "is_polar": false, "nearest_neighbours_Å": {"Zr–O": 2.27, "Zr–Zr": 3.22}, "neighbours": {"Zr1": "12 Zr at 3.22 Å [cuboctahedron]", "Zr2": "2 O at 2.27 Å (180° apart) and 12 Zr at 3.22 Å", "O": "6 Zr at 2.27 Å [OZr₆ octahedron]"}, "lowest_mixture_of_other_formulas": [{"formula": "Zr3O", "space_group": "R-3c", "share_of_atoms": 0.533, "formation_energy_eV_per_atom": -1.52, "structure_is_from": "the Materials Project"}, {"formula": "Zr6O", "space_group": "P-31c", "share_of_atoms": 0.467, "formation_energy_eV_per_atom": -0.875, "structure_is_by_analogy": true}], "energy_above_that_mixture_meV_per_atom": 35}, "notes_on_the_results": {"notes": ["Another structure of this formula, one from the Materials Project in space group R-3, lies 34 meV per atom below the crystal. That structure has a formation energy of −1.219 eV per atom and 19.1 Å³ per atom, and is listed with 15 atoms in its primitive cell. On its own mesh of k-points, that structure's gap is zero in r²SCAN.", "No lower state came from starting with parallel or opposed spins. The first, coarse run had moments, which died in the relaxation."]}, "run_times": {"relaxation_and_ground_state": ["The learned potential PET-MAD, first guess at the structure, which DFT may not use (5 atoms): 9 s on 4 vCPUs (Intel Xeon).", "r²SCAN single point, 10 runs: from 5 s (5 atoms, 500 k-points, light settings) to 24 s (10 atoms, 250 k-points, spin-polarised, light settings) on 4 vCPUs (AMD EPYC), summing to 1.8 min.", "r²SCAN relaxation, 2 runs (5 atoms, 500 k-points, spin-polarised, 4 steps): 10 to 14 s each on 4 vCPUs (AMD EPYC).", "r²SCAN single point with band energies (5 atoms, 500 k-points, bands at 91 k-points): 7 s on 4 vCPUs (AMD EPYC).", "Together these used 9.7 vCPU-minutes."]}}